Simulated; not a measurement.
{"formula": "ScCuB", "space_group": "Cmcm", "property": "relaxed structure and formation energy", "method": {"name": "r²SCAN", "program": "dft", "known_error": "On alloys and other crystals with few anions or none in our tests, it missed measured formation enthalpies by 0.05 eV per atom and volumes by 1.5% on average. Its competing phases and elements may have used any of our builds. Put on one zero, their energies agreed within 0.13 meV per atom in nine of ten, but about one magnetic run in fifty ended in another state."}, "notes": ["A learned potential took the relaxation's first steps, and DFT finished it. No distortion of lower symmetry was looked for, except any that an order of spins or orbitals brings, so the crystal may be unstable against one.", "The hull is built from a list of measured and predicted phases of these elements, in the same method. Most of those were relaxed by a learned potential and then loosely by DFT, which in a few left the potential's cell as it was.", "In our tests the cohesive energies of 22 transition metals missed by 0.4 eV per atom on average, and a compound carries its elements' errors in proportion.", "The states at the Fermi level are averaged over about 0.1 eV.", "The formation energy is relative to hcp Sc (ferromagnetic in r²SCAN, unlike the real metal; the moments lower that metal by about 40 meV per Sc atom), fcc Cu and α-rhombohedral B.", "Our list of phases has no other structure of this formula, so none was compared."], "structure": {"cell": {"a": 3.439, "b": 13.923, "c": 3.13}, "sites": [["Sc", "4c", 0, 0.0996, 0.25], ["Cu", "4c", 0, 0.2951, 0.25], ["B", "4c", 0, 0.4701, 0.25]], "relaxed_in": "r²SCAN", "before_relaxation": {"source": "a calculated one from the Alexandria database", "space_group": "Cmcm", "cell": {"a": 3.447, "b": 14.014, "c": 3.149}, "sites": [["Sc", "4c", 0, 0.099, 0.25], ["Cu", "4c", 0, 0.2956, 0.25], ["B", "4c", 0, 0.4706, 0.25]]}}, "values": {"formation_energy_eV_per_atom": -0.506, "energy_above_hull_meV_per_atom": 68, "cohesive_energy_eV_per_atom": 5.21, "band_gap_eV": 0.0, "states_at_fermi_level_per_eV_per_atom": 0.31, "unenhanced_sommerfeld_coefficient_mJ_per_K2_per_mol_of_atoms": 0.74, "density_g_per_cm3": 5.29, "volume_Å3_per_atom": 12.49, "magnetic_order": "none", "dimensions_of_bonding": 3, "is_polar": false, "nearest_neighbours_Å": {"B–B": 1.77, "Cu–B": 2.44, "Sc–B": 2.49}, "neighbours": {"Sc": "6 B (2 at 2.49 and 4 at 2.52 Å), 5 Cu (1 at 2.72 and 4 at 2.75 Å) and 6 Sc (2 at 3.13, 2 at 3.18 and 2 at 3.44 Å)", "Cu": "1 B at 2.44 Å, 6 Cu (4 at 2.64 and 2 at 3.13 Å) and 5 Sc (1 at 2.72 and 4 at 2.75 Å)", "B": "2 B at 1.77 Å (124° apart), 1 Cu at 2.44 Å and 6 Sc (2 at 2.49 and 4 at 2.52 Å)"}, "lowest_mixture_of_other_formulas": [{"formula": "ScB2", "space_group": "P6/mmm", "share_of_atoms": 0.5, "formation_energy_eV_per_atom": -0.903, "structure_is_from": "the Materials Project"}, {"formula": "ScCu2", "space_group": "I4/mmm", "share_of_atoms": 0.5, "formation_energy_eV_per_atom": -0.245, "structure_is_from": "the Materials Project"}], "energy_above_that_mixture_meV_per_atom": 68}, "notes_on_the_results": {"notes": ["No lower state came from starting with parallel spins."]}, "run_times": {"relaxation_and_ground_state": ["The learned potential PET-MAD, first guess at the structure, which DFT may not use (6 atoms): 17 s on 4 vCPUs (AMD EPYC).", "r²SCAN single point, 5 runs (6 atoms): from 6 s (432 k-points, light settings) to 9 s (1,152 k-points) on 4 vCPUs (AMD EPYC), summing to 36 s.", "r²SCAN relaxation (6 atoms, 512 k-points, 7 steps): 11 s on 4 vCPUs (AMD EPYC).", "r²SCAN relaxation (6 atoms, 1,152 k-points, 5 steps): 6 s on 16 vCPUs (AMD EPYC).", "r²SCAN single point with band energies (6 atoms, 576 k-points, bands at 467 k-points): 6 s on 16 vCPUs (AMD EPYC).", "Together these used 7.5 vCPU-minutes."]}}